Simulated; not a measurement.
{"formula": "Mg5GaAl2", "space_group": "Cmcm", "property": "orbital make-up of the electronic states", "method": {"name": "r²SCAN, with Löwdin's projections of the states", "program": "our DFT code", "known_error": "In our tests on 61 crystals, our DFT code and VASP agreed within 0.05 eV on a centre and 1 point on a share nine times in ten, but another choice of orbitals often changes a share by 10 to 60% of itself, and typically moves a centre by 0.1 eV, or by 0.3 for an early metal's d and 0.7 for a metal's p."}, "notes": ["Our DFT code projects the states on free atoms' orbitals, made orthogonal by Löwdin's method, and our own script averages over energy, so counts and shares are approximate.", "A shell's centre is the mean energy of the middle 80% of its filled states, over all its element's atoms, and its marks are the means around their 10% and 90% points. Its count includes its share of the bonds, so a formally empty shell has one too.", "Energies are from the Fermi level, and states are counted down to −17 eV. A shell may have gaps between its marks, so its centre is a mean and needn't be a level. Weight in a distant band can pull a mark far out, and the centre too.", "Densities of states are of both spins, and are converged to about 5%, except beside narrow peaks and in dips. Those at the Fermi level are averaged over about 0.1 eV, so beside a steep edge they take in its tail."], "caution": "Some of these results are doubtful; see the notes after them.", "structure": {"cell": {"a": 3.174, "b": 11.098, "c": 18.099}, "sites": [["Mg", "4c", 0, 0.0777, 0.25], ["Mg", "8f", 0, 0.1369, 0.0145], ["Mg", "8f", 0, 0.4657, 0.1163], ["Ga", "4c", 0, 0.3401, 0.25], ["Al", "8f", 0, 0.265, 0.6399]], "relaxed_in": "r²SCAN", "starting_structure": "a calculated one from the Alexandria database"}, "values": {"filled_shells": {"Ga 4s": {"electrons_per_atom": 1.4, "centre_eV": -5.93, "lower_mark_eV": -9.5, "upper_mark_eV": -1.1}, "Ga 4p": {"electrons_per_atom": 2.7, "centre_eV": -3.57, "lower_mark_eV": -7.3, "upper_mark_eV": -0.7}, "Al 3p": {"electrons_per_atom": 2.8, "centre_eV": -3.21, "lower_mark_eV": -6.8, "upper_mark_eV": -0.7}}, "states_at_the_fermi_level_per_eV_per_atom": 0.41, "mean_states_per_eV_per_atom_in_ranges_from_the_fermi_level": {"−1.5 to 0 eV": 0.35, "−0.3 to 0 eV": 0.39, "0 to 0.3 eV": 0.4, "0 to 1.5 eV": 0.41}, "shares_at_the_fermi_level_percent": {"Al 3p": 25, "Ga 4p": 11, "Ga 4s": 3, "the rest": 60}, "states_at_the_fermi_level_per_eV_per_atom_of_its_element": {"Ga 4s": 0.11, "Ga 4p": 0.38, "Al 3p": 0.42}}, "ground_state": {"method": "r²SCAN", "program": "our DFT code", "energy_above_hull_meV_per_atom": 91, "magnetic_order": "none"}, "notes_on_the_results": {"notes": ["Within 1.5 eV of the Fermi level the density of states, per eV and atom and averaged over about 0.1 eV, is highest (0.44) at +0.85 eV. Within 1.5 eV of the Fermi level it is lowest (0.27) at −1.20 eV.", "The rest of the states lies in shells that aren't named, such as most elements' outer s, or in no orbital, as between the atoms. At the Fermi level it is so large that the named shells are a poor description. Most metals' empty p shells aren't projected on, so their neighbours' counts and shares take in part of that weight.", "The remaining notes are on the crystal's structure and ground state.", "The crystal's relaxation moved far from the starting structure."]}, "run_times": {"this_property": ["Our DFT code, r²SCAN single point with density of states (16 atoms, 432 k-points, 1,764-point k-mesh for the density of states): 84 s on 16 vCPUs (Intel Xeon)."]}}